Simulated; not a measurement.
{"material": "amorphous SiO₂/largely crystalline HfO₂ with an oxide layer of 75% La and 25% Ga", "family": "dipole layers between amorphous silica and largely crystalline hafnia", "design": {"dopant": "La", "codopant": "Ga", "share": 25}, "added_cations_1e14_per_cm2": {"Ga": 1.81, "La": 5.44}, "method": "Learned potentials made this structure. NEP89 quenched the two films, and PET-MAD relaxed them, and then, with every mass set to 25 u, melted the middle of the stack at 5000 K, held it at 3200 K for 4.5 ps, cooled it to 1400 K in 9 ps and then to 100 K, and relaxed it. r²SCAN at 500 eV (PAW, Γ point, dipole correction) then relaxed it for up to 12 steps, towards 0.12 eV/Å. Atoms tagged 0 stayed where the potentials put them, and those tagged 2 moved as one body. The undoped stacks' and crystalline oxides' values were calculated beforehand in the DFT code, with the same PAW files. A threshold shift is the vacuum step of a blank, which is the same stack with a layer of HfO₂, less this stack's.", "check_against_measurements": "This method missed its check: for six elements, differences between mean shifts were 0.32 V off, where 0.25 was allowed and predicting no change gives 0.44. That supports a large change's direction, and not its size. The other quantities are unchecked. No measured shift was compared for Ga.", "limits": "There is no silicon channel, gate metal or fixed charge, and the layer was put at the interface by hand. The potentials have no explicit long-range electrostatics. PET-MAD's energies favour large dipoles more than r²SCAN's do, so it probably exaggerates differences between layers. The slab's free faces can set its gap. The melt's height is fixed by an assumed volume for each oxide, which the added thickness mostly repeats.", "note": "This is one small glass. Its step scatters from glass to glass by 0.6 to 1.2 V, depending on the layer, so only the mean of many is a prediction. A state's shares are as the DFT code divides it among the atoms, and another division would give other shares.", "zero_of_the_shifts": "The blank only adds HfO₂ to HfO₂, which should shift nothing, yet its vacuum step lies 0.26 ± 0.05 V from that of the stack with no layer, for an unknown cause. So the zero of these shifts is unsure by about that much, and those from the blank were mostly more negative than the measured ones.", "threshold_shift_of_all_cells_V": {"mean": -0.557, "standard_error": 0.062, "cells": 128, "mean_from_the_stack_with_no_layer": -0.292}, "r2SCAN": {"vacuum_step_hafnia_less_silica_eV": -0.908, "slab_gap_eV": 4.018, "highest_filled_state_shares": {"O": 0.95, "Si": 0.0, "Hf": 0.04, "La": 0.0, "Ga": 0.0}, "lowest_empty_state_shares": {"O": 0.53, "Si": 0.16, "Hf": 0.01, "La": 0.29, "Ga": 0.01}, "threshold_shift_V": -0.917, "largest_force_left_eV_per_angstrom": 0.09, "dopants": {"Ga": {"effective_coordination_number": 3.96, "oxygen_bond_angstrom": 1.834, "share_of_its_oxygens_on_Si": 0.62, "share_of_its_oxygens_on_Hf": 0.12}, "La": {"effective_coordination_number": 5.46, "oxygen_bond_angstrom": 2.431, "share_of_its_oxygens_on_Si": 0.6, "share_of_its_oxygens_on_Hf": 0.44}}, "Si_O_Si_bridges": 40, "oxygens_on_one_Si": 16, "O_O_bonds": 0}, "structure_from_the_learned_potentials": {"cell_angstrom": [10.5, 10.5, 29.0], "elements": "O Si O O O O O O Si Si O O O Si O O O Si O O Si O O O Si Si O Si Si Si Si O O O O O O Si Si O Si O Si O O O O O Si Si O O O Si O O O Si O O Si O Si O O Si Si O O O O O Hf O O O Hf O O O O O O O O O Hf O Hf O O O O O O O Hf O O O O O Hf O Hf O O O Hf O Hf Hf Hf O O O Hf O Hf Hf O O O Hf Hf O Hf O Hf O O Hf O O O Hf O Hf Hf Hf O Hf O O O O La O O O Ga La La La La O Ga O O La O O O O", "tags": "11000011000111110101000110110001100010001001010111000100100101010110100021211122221122221212212211122111121222221212111121122122212211111212211111111111111111111111", "positions_angstrom": [[1.138, 7.198, 11.348], [0.803, 1.144, 9.268], [7.84, 9.416, 5.631], [8.157, 5.403, 7.42], [1.144, 0.239, 5.878], [3.814, 4.537, 5.618], [3.953, 0.707, 18.146], [5.307, 3.026, 10.767], [5.002, 1.686, 6.153], [2.759, 5.348, 6.581], [5.724, 2.92, 5.407], [2.819, 5.736, 16.259], [4.323, 0.203, 9.462], [3.334, 0.037, 10.732], [9.839, 3.985, 12.16], [6.898, 0.725, 9.782], [7.448, 3.324, 8.929], [8.967, 5.048, 11.288], [1.737, 1.59, 8.0], [3.494, 9.146, 11.515], [8.158, 5.497, 5.793], [0.932, 2.723, 5.68], [3.029, 6.828, 5.999], [9.368, 5.026, 9.722], [10.173, 7.797, 11.531], [9.995, 9.21, 8.683], [9.765, 8.625, 10.177], [10.372, 2.411, 11.848], [6.322, 9.556, 6.197], [4.019, 7.942, 6.615], [8.679, 4.283, 8.471], [5.491, 5.4, 9.86], [9.106, 6.562, 11.808], [1.177, 5.092, 6.48], [6.14, 9.698, 7.815], [0.122, 8.522, 5.635], [6.344, 1.526, 12.59], [4.744, 5.787, 8.477], [5.435, 4.437, 5.862], [9.903, 0.354, 8.733], [4.952, 2.271, 12.198], [5.652, 0.36, 5.537], [0.051, 3.935, 6.258], [0.686, 10.43, 15.562], [9.838, 3.474, 7.652], [7.429, 4.471, 11.332], [8.956, 8.503, 7.671], [1.793, 0.234, 10.217], [9.772, 0.632, 15.821], [6.426, 3.999, 10.137], [4.578, 7.365, 8.052], [5.369, 8.294, 5.783], [9.338, 4.465, 5.304], [8.588, 9.215, 13.611], [8.583, 6.984, 5.393], [2.973, 9.179, 6.524], [0.354, 2.342, 10.28], [1.333, 9.26, 6.482], [5.412, 1.902, 7.698], [8.975, 1.565, 11.974], [9.041, 8.372, 6.049], [8.793, 0.072, 14.574], [1.845, 1.586, 6.38], [3.73, 1.218, 11.848], [5.596, 4.886, 7.424], [3.114, 6.886, 15.136], [5.725, 0.545, 8.708], [3.397, 1.702, 5.97], [1.584, 4.261, 18.165], [3.217, 5.222, 8.164], [0.969, 8.95, 8.038], [6.674, 5.241, 5.163], [6.479, 7.772, 23.41], [1.123, 1.438, 17.919], [10.436, 6.033, 23.784], [9.309, 5.877, 20.113], [7.895, 9.618, 18.625], [9.466, 2.433, 19.929], [2.377, 9.529, 23.831], [5.182, 9.52, 23.78], [2.696, 4.274, 22.007], [10.476, 4.285, 21.82], [4.075, 9.538, 20.23], [9.617, 2.27, 15.795], [2.378, 6.023, 23.825], [7.952, 0.775, 22.02], [6.478, 0.772, 23.407], [7.624, 9.525, 23.837], [0.223, 4.182, 19.727], [10.483, 0.776, 21.824], [4.362, 0.11, 15.391], [10.428, 2.536, 23.774], [2.702, 0.774, 22.016], [7.193, 4.862, 14.209], [5.233, 7.766, 21.822], [7.954, 7.779, 22.026], [4.212, 9.538, 16.974], [1.343, 6.071, 19.974], [2.959, 8.363, 15.797], [5.225, 4.271, 21.814], [2.372, 2.528, 23.826], [7.032, 1.103, 18.784], [5.298, 0.601, 19.743], [1.24, 9.466, 19.595], [2.801, 2.484, 18.257], [10.484, 7.79, 21.831], [4.049, 6.05, 20.163], [7.948, 4.28, 22.014], [3.816, 6.023, 22.297], [7.619, 2.525, 23.826], [9.066, 6.029, 22.31], [1.228, 4.277, 23.404], [2.69, 6.084, 18.433], [5.231, 0.768, 21.819], [1.05, 7.254, 17.793], [5.181, 6.016, 23.776], [5.232, 7.91, 19.685], [6.953, 2.788, 16.236], [0.168, 7.804, 19.598], [8.088, 5.83, 18.381], [5.177, 2.524, 23.773], [9.295, 9.706, 20.093], [7.038, 5.983, 16.67], [1.234, 7.779, 23.414], [1.229, 0.778, 23.408], [6.505, 6.293, 19.522], [3.818, 9.524, 22.302], [7.624, 6.022, 23.835], [9.062, 2.529, 22.3], [9.458, 4.236, 17.927], [10.434, 9.537, 23.795], [3.812, 2.525, 22.296], [1.868, 6.903, 14.069], [7.067, 3.913, 18.812], [3.885, 7.709, 18.171], [8.141, 2.508, 17.78], [4.424, 6.464, 14.307], [6.474, 4.273, 23.402], [0.461, 0.816, 19.712], [9.07, 9.529, 22.314], [2.703, 7.777, 22.019], [5.368, 4.441, 19.713], [4.444, 2.523, 20.031], [6.62, 9.413, 20.163], [1.629, 2.537, 20.092], [0.898, 2.095, 13.024], [2.718, 1.247, 14.435], [10.021, 8.748, 12.886], [9.804, 5.879, 15.503], [8.893, 7.81, 18.253], [7.497, 0.556, 11.461], [5.139, 4.455, 15.679], [3.16, 7.07, 12.086], [0.694, 4.149, 16.034], [0.378, 7.998, 15.711], [4.185, 4.383, 18.114], [8.016, 6.222, 15.108], [7.57, 9.516, 12.415], [5.999, 9.104, 17.792], [7.877, 2.755, 14.031], [4.497, 3.088, 13.508], [2.839, 2.81, 16.173], [9.014, 0.343, 17.274], [8.276, 8.035, 14.68]]}, "structure_after_r2SCAN": {"cell_angstrom": [10.5, 10.5, 29.0], "elements": "O Si O O O O O O Si Si O O O Si O O O Si O O Si O O O Si Si O Si Si Si Si O O O O O O Si Si O Si O Si O O O O O Si Si O O O Si O O O Si O O Si O Si O O Si Si O O O O O Hf O O O Hf O O O O O O O O O Hf O Hf O O O O O O O Hf O O O O O Hf O Hf O O O Hf O Hf Hf Hf O O O Hf O Hf Hf O O O Hf Hf O Hf O Hf O O Hf O O O Hf O Hf Hf Hf O Hf O O O O La O O O Ga La La La La O Ga O O La O O O O", "tags": "11000011000111110101000110110001100010001001010111000100100101010110100021211122221122221212212211122111121222221212111121122122212211111212211111111111111111111111", "positions_angstrom": [[1.045, 7.102, 11.161], [0.793, 1.152, 9.255], [7.84, 9.416, 5.631], [8.157, 5.403, 7.42], [1.144, 0.239, 5.878], [3.814, 4.537, 5.618], [3.991, 0.607, 17.692], [5.248, 2.991, 10.628], [5.002, 1.686, 6.153], [2.759, 5.348, 6.581], [5.724, 2.92, 5.407], [2.874, 5.638, 15.898], [4.282, 0.167, 9.356], [3.306, -0.046, 10.623], [9.786, 3.991, 12.121], [6.894, 0.761, 9.709], [7.448, 3.324, 8.929], [8.904, 5.052, 11.26], [1.737, 1.59, 8.0], [3.446, 9.044, 11.348], [8.158, 5.497, 5.793], [0.932, 2.723, 5.68], [3.029, 6.828, 5.999], [9.361, 5.036, 9.711], [10.129, 7.75, 11.456], [9.995, 9.21, 8.683], [9.702, 8.637, 10.155], [10.377, 2.447, 11.781], [6.322, 9.556, 6.197], [4.019, 7.942, 6.615], [8.679, 4.283, 8.471], [5.473, 5.397, 9.854], [9.014, 6.564, 11.776], [1.177, 5.092, 6.48], [6.14, 9.698, 7.815], [0.122, 8.522, 5.635], [6.351, 1.48, 12.42], [4.744, 5.787, 8.477], [5.435, 4.437, 5.862], [9.903, 0.354, 8.733], [4.947, 2.194, 12.041], [5.652, 0.36, 5.537], [0.051, 3.935, 6.258], [0.679, 10.358, 15.166], [9.838, 3.474, 7.652], [7.386, 4.441, 11.282], [8.956, 8.503, 7.671], [1.751, 0.21, 10.189], [9.808, 0.587, 15.531], [6.394, 3.978, 10.087], [4.578, 7.365, 8.052], [5.369, 8.294, 5.783], [9.338, 4.465, 5.304], [8.519, 9.174, 13.442], [8.583, 6.984, 5.393], [2.973, 9.179, 6.524], [0.395, 2.396, 10.226], [1.333, 9.26, 6.482], [5.412, 1.902, 7.698], [9.033, 1.527, 11.858], [9.041, 8.372, 6.049], [8.724, 0.03, 14.38], [1.845, 1.586, 6.38], [3.732, 1.128, 11.727], [5.596, 4.886, 7.424], [3.038, 6.817, 14.788], [5.707, 0.544, 8.679], [3.397, 1.702, 5.97], [1.607, 4.154, 17.735], [3.217, 5.222, 8.164], [0.969, 8.95, 8.038], [6.674, 5.241, 5.163], [6.499, 7.66, 22.964], [1.191, 1.282, 17.485], [10.456, 5.921, 23.337], [9.329, 5.804, 19.691], [7.903, 9.508, 18.222], [9.454, 2.319, 19.455], [2.398, 9.417, 23.384], [5.202, 9.409, 23.334], [2.716, 4.162, 21.56], [10.497, 4.173, 21.374], [4.092, 9.419, 19.771], [9.631, 2.216, 15.512], [2.398, 5.912, 23.378], [7.972, 0.663, 21.573], [6.498, 0.66, 22.96], [7.644, 9.414, 23.39], [0.248, 4.093, 19.286], [10.503, 0.664, 21.377], [4.447, -0.078, 14.98], [10.448, 2.424, 23.328], [2.722, 0.662, 21.569], [7.073, 4.845, 13.904], [5.253, 7.654, 21.375], [7.975, 7.667, 21.579], [4.234, 9.402, 16.571], [1.363, 5.947, 19.58], [2.858, 8.299, 15.414], [5.245, 4.159, 21.368], [2.392, 2.416, 23.379], [7.049, 0.981, 18.377], [5.308, 0.49, 19.303], [1.247, 9.348, 19.136], [2.818, 2.376, 17.863], [10.505, 7.678, 21.384], [4.065, 5.944, 19.73], [7.969, 4.168, 21.567], [3.836, 5.911, 21.851], [7.639, 2.414, 23.379], [9.087, 5.917, 21.863], [1.248, 4.166, 22.957], [2.715, 5.961, 18.043], [5.251, 0.656, 21.372], [1.063, 7.101, 17.394], [5.201, 5.905, 23.329], [5.261, 7.797, 19.25], [6.956, 2.747, 15.965], [0.173, 7.686, 19.178], [8.1, 5.736, 17.985], [5.197, 2.412, 23.326], [9.312, 9.562, 19.678], [6.948, 5.928, 16.357], [1.254, 7.667, 22.967], [1.249, 0.666, 22.962], [6.528, 6.182, 19.145], [3.838, 9.413, 21.856], [7.644, 5.91, 23.388], [9.082, 2.417, 21.854], [9.488, 4.178, 17.527], [10.454, 9.425, 23.348], [3.832, 2.413, 21.849], [1.744, 6.679, 13.802], [7.128, 3.822, 18.488], [3.932, 7.557, 17.711], [8.201, 2.424, 17.478], [4.331, 6.464, 13.9], [6.494, 4.161, 22.956], [0.445, 0.683, 19.244], [9.091, 9.417, 21.868], [2.723, 7.665, 21.572], [5.398, 4.343, 19.3], [4.44, 2.409, 19.598], [6.644, 9.298, 19.756], [1.609, 2.423, 19.654], [0.918, 2.222, 12.962], [2.695, 1.069, 14.188], [10.005, 8.707, 12.804], [9.701, 5.788, 15.135], [8.927, 7.71, 17.794], [7.55, 0.527, 11.342], [5.069, 4.387, 15.344], [3.133, 6.906, 11.792], [0.739, 4.123, 15.561], [0.289, 7.914, 15.394], [4.21, 4.264, 17.715], [7.914, 6.184, 14.797], [7.558, 9.448, 12.203], [6.019, 8.994, 17.402], [7.834, 2.747, 13.846], [4.489, 3.039, 13.315], [2.853, 2.725, 15.789], [9.146, 0.263, 17.017], [8.154, 8.008, 14.491]]}, "run_times": ["melt and quench of 2 cells with the learned potential PET-MAD, 64 runs (164 atoms): 2,234 to 7,259 s each on 4 vCPUs (AMD EPYC, Intel Xeon).", "r²SCAN relaxation, 128 runs (164 atoms): 120 to 1,363 s each on 16 vCPUs (AMD EPYC, Intel Xeon).", "HSE06 single point, 4 runs (164 atoms): 431 to 812 s each on 16 vCPUs (AMD EPYC, Intel Xeon)."]}